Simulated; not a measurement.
{"formula": "BaAl2Ge2", "space_group": "I4/mmm", "property": "orbital make-up of the electronic states", "method": {"name": "r²SCAN, with Löwdin's projections of the states", "program": "our DFT code", "known_error": "In our tests on 61 crystals, our DFT code and VASP agreed within 0.05 eV on a centre and 1 point on a share nine times in ten, but another choice of orbitals often changes a share by 10 to 60% of itself, and typically moves a centre by 0.1 eV, or by 0.3 for an early metal's d and 0.7 for a metal's p."}, "notes": ["Our DFT code projects the states on free atoms' orbitals, made orthogonal by Löwdin's method, and our own script averages over energy, so counts and shares are approximate.", "A shell's centre is the mean energy of the middle 80% of its filled states, over all its element's atoms, and its marks are the means around their 10% and 90% points. Its count includes its share of the bonds, so a formally empty shell has one too.", "Energies are from the Fermi level, and states are counted down to −17 eV. A shell may have gaps between its marks, so its centre is a mean and needn't be a level. Weight in a distant band can pull a mark far out, and the centre too.", "Densities of states are of both spins, and are converged to about 5%, except beside narrow peaks and in dips. Those at the Fermi level are averaged over about 0.1 eV, so beside a steep edge they take in its tail.", "The rest of the states lies in shells that aren't named, such as most elements' outer s, or in no orbital, as between the atoms. Most metals' empty p shells aren't projected on, so their neighbours' counts and shares take in part of that weight.", "The empty d shell of Ba is projected on for the shares, and not for the counts.", "The d shell of Ba is wide enough to take in part of the neighbours' states, so its weight at the Fermi level can be too high.", "These states are calculated without spin–orbit coupling, which would split Ba 5p.", "The remaining notes are on the crystal's structure and ground state.", "A real form can lie above another if it is made at high pressure or temperature. DFT can also misrank two forms, as r²SCAN puts rutile above anatase, and hcp Co above bcc."], "structure": {"cell": {"a": 4.146, "c": 13.839}, "sites": [["Ba", "2a", 0, 0, 0], ["Al", "4d", 0, 0.5, 0.25], ["Ge", "4e", 0, 0, 0.3615]], "relaxed_in": "r²SCAN", "starting_structure": "a measured one from the Crystallography Open Database"}, "values": {"filled_shells": {"Ba 5p": {"electrons_per_atom": 6.0, "centre_eV": -14.16, "lower_mark_eV": -14.4, "upper_mark_eV": -13.6}, "Al 3p": {"electrons_per_atom": 1.9, "centre_eV": -4.9, "lower_mark_eV": -9.8, "upper_mark_eV": -1.5}, "Ge 4s": {"electrons_per_atom": 1.4, "centre_eV": -8.06, "lower_mark_eV": -10.6, "upper_mark_eV": -3.2}, "Ge 4p": {"electrons_per_atom": 3.5, "centre_eV": -2.6, "lower_mark_eV": -5.9, "upper_mark_eV": -0.6}}, "states_at_the_fermi_level_per_eV_per_atom": 0.19, "mean_states_per_eV_per_atom_in_ranges_from_the_fermi_level": {"−1.5 to 0 eV": 0.38, "−0.3 to 0 eV": 0.28, "0 to 0.3 eV": 0.11, "0 to 1.5 eV": 0.24}, "shares_at_the_fermi_level_percent": {"Ge 4p": 62, "Ba 5d": 15, "Al 3p": 8, "Ge 4s": 2, "the rest": 14}, "states_at_the_fermi_level_per_eV_per_atom_of_its_element": {"Ba 5d": 0.14, "Al 3p": 0.036, "Ge 4s": 0.01, "Ge 4p": 0.29}}, "ground_state": {"method": "r²SCAN", "program": "our DFT code", "energy_above_hull_meV_per_atom": 11, "magnetic_order": "none"}, "notes_on_the_results": {"notes": ["Within 1.5 eV of the Fermi level the density of states, per eV and atom and averaged over about 0.1 eV, is highest (0.68) at the upper end of that range. Within 1.5 eV of the Fermi level it is lowest (0.075) at +0.30 eV.", "The remaining notes are on the crystal's structure and ground state.", "The crystal lies 11 meV per atom above another structure of this formula, a measured one (COD 1532737) in space group Pnma."]}, "run_times": {"this_property": ["Our DFT code, r²SCAN single point with density of states, 2 runs (5 atoms, 9×9×9 k-mesh, 17×17×17 k-mesh for the density of states): 9 to 11 s each on 16 vCPUs (AMD EPYC).", "Of these, the runs added for the analysis of the shells (methods run: r²SCAN) used 2.9 vCPU-minutes.", "Of these, the runs added for the analysis of the Fermi level (methods run: r²SCAN) used 2.4 vCPU-minutes.", "A calculation may also rest on runs that weren't added for it."]}}